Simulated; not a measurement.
{"formula": "Ba2CeFeO6", "space_group": "Fm-3m", "property": "orbital make-up of the electronic states", "method": {"name": "r²SCAN+U (U = 1 eV on Ce and 2.5 eV on Fe), with Löwdin's projections of the states", "program": "dft", "known_error": "We haven't tested it with a U on an f shell, and without a U another choice of orbitals often changes a share by 10 to 60% of itself, and typically moves a centre by 0.1 eV, or by 0.3 for an early metal's d and 0.7 for a metal's p."}, "notes": ["The DFT code projects the states on free atoms' orbitals, made orthogonal by Löwdin's method, and our own script averages over energy, so counts and shares are approximate.", "A shell's centre is the mean energy of the middle 80% of its filled states, over all its element's atoms, and its marks are the means around their 10% and 90% points. Its count includes its share of the bonds, so a formally empty shell has one too.", "What a shell has below the lowest energy that is counted, as in the 2s bands of N, O and F, is left out, so its count can be short.", "Energies are from the Fermi level, and states are counted down to −12 eV, or −17 for Ba 5p. A shell may have gaps between its marks, so its centre is a mean and needn't be a level. Weight in a distant band can pull a mark far out, and the centre too.", "The U lowers the filled states of the shell that it acts on and raises the empty ones, so these figures depend on its size.", "Densities of states are of both spins, and are converged to about 5%, except beside narrow peaks and in dips. Those at the Fermi level are averaged over about 0.1 eV, so beside a steep edge they take in its tail.", "The rest of the states lies in shells that aren't named, such as most elements' outer s, or in no orbital, as between the atoms. Most metals' empty p shells aren't projected on, so their neighbours' counts and shares take in part of that weight.", "The empty d shell of Ba is projected on for the shares, and not for the counts.", "The d shells of Ba and Ce are wide enough to take in part of the neighbours' states, so their weight in the filled states and at the Fermi level can be too high.", "These states are calculated without spin–orbit coupling, which would split Ba 5p and Ce 4f.", "The remaining notes are on the crystal's structure and ground state.", "r²SCAN+U can choose the wrong magnetic order, or give one to a crystal that really has none."], "caution": "The crystal's structure or ground state is in some doubt; see the notes after the results.", "structure": {"cell": {"a": 8.362}, "sites": [["Ba", "8c", 0.25, 0.25, 0.25], ["Ce", "4a", 0, 0, 0], ["Fe", "4b", 0.5, 0.5, 0.5], ["O", "24e", 0.2641, 0, 0]], "relaxed_in": "r²SCAN+U (U = 1 eV on Ce and 2.5 eV on Fe)", "starting_structure": "a calculated one from the Alexandria database"}, "values": {"filled_shells": {"Ba 5p": {"electrons_per_atom": 5.9, "centre_eV": -11.41, "lower_mark_eV": -11.7, "upper_mark_eV": -10.7}, "Ce 5d": {"electrons_per_atom": 1.7, "centre_eV": -3.33, "lower_mark_eV": -7.4, "upper_mark_eV": -1.9}, "Ce 4f": {"electrons_per_atom": 0.9, "centre_eV": -2.06, "lower_mark_eV": -3.4, "upper_mark_eV": -0.8}, "Fe 3d": {"electrons_per_atom": 5.6, "centre_eV": -5.99, "lower_mark_eV": -6.8, "upper_mark_eV": -2.5}, "O 2p": {"electrons_per_atom": 5.0, "centre_eV": -2.42, "lower_mark_eV": -4.4, "upper_mark_eV": -1.1}}, "states_at_the_fermi_level_per_eV_per_atom": 0.22, "mean_states_per_eV_per_atom_in_ranges_from_the_fermi_level": {"−1.5 to 0 eV": 0.47, "−0.3 to 0 eV": 0.2, "0 to 0.3 eV": 0.29, "0 to 1.5 eV": 0.067}, "shares_at_the_fermi_level_percent": {"O 2p": 61, "Fe 3d": 17, "Ce 4f": 13, "Ce 5d": 2, "the rest": 7}, "states_at_the_fermi_level_per_eV_per_atom_of_its_element": {"Ba 5d": 0.004, "Ce 5d": 0.037, "Ce 4f": 0.28, "Fe 3d": 0.37, "O 2p": 0.22}}, "ground_state": {"method": "r²SCAN+U", "program": "dft", "energy_above_hull_meV_per_atom": 33, "magnetic_order": "ferromagnetic", "kind_of_order_is_decided_in_this_method": false}, "notes_on_the_results": {"notes": ["Within 1.5 eV of the Fermi level the density of states, per eV and atom and averaged over about 0.1 eV, is highest (1.14) at the lower end of that range. Within 1.5 eV of the Fermi level it is lowest (0.000) at +1.05 eV.", "The remaining notes are on the crystal's structure and ground state.", "The magnetic order is undecided, since the lowest states are too close to rank with confidence.", "The Fe ions lie on a symmetry axis and, by a rough count from the net moment, may have their d level partly filled. Uniform strains that split it led to no clearly lower state, but no run started from a Jahn–Teller distortion that alternates from ion to ion. So r²SCAN+U could have missed a gap that needs such a distortion, or an order of the orbitals or charges.", "The electrons with a U may settle in several states, and this is the lowest that a search found in this cell.", "The crystal comes out as a metal with its U, which suits insulators: a U favours moments, and an order of charges or orbitals that would open a gap can be missed."]}, "run_times": {"this_property": ["r²SCAN+U single point with density of states, 2 runs (10 atoms, 8×8×8 k-mesh, 14×14×14 k-mesh for the density of states, spin-polarised): 25 to 27 s each on 16 vCPUs (Intel Xeon).", "Of these, the runs added for the analysis of the shells (methods run: r²SCAN+U) used 6.7 vCPU-minutes.", "Of these, the runs added for the analysis of the Fermi level (methods run: r²SCAN+U) used 7.2 vCPU-minutes.", "A calculation may also rest on runs that weren't added for it."]}}